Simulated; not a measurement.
{"formula": "LaFe4Al", "space_group": "Cmmm", "property": "electric field gradients and quadrupole couplings", "method": {"name": "r²SCAN", "program": "dft", "known_error": "In our tests on 74 crystals, none a known magnet or with a U, 83 quadrupole couplings lay typically 10% from the measured ones, but small ones can be far off, and in four salts with nearly degenerate d orbitals Fe's Mössbauer splittings were mostly 1.6 to 3 times too large."}, "notes": ["The gradients are for atoms at rest. Vzz is the tensor's principal value of largest size. A coupling is the size of eQVzz/h, for the isotope's tabulated quadrupole moment Q (Stone, IAEA, INDC(NDS)-0833, 2021). A site's number counts its element's sites in the structure's order.", "The gradients are those of the magnetic state, whose order, uneven filling of the orbitals or slight distortion can give a site a gradient or an asymmetry that the structure's symmetry forbids. Where it makes a site's atoms differ, the largest is given. An NQR line leaves out the hyperfine field of that order, which would split it.", "The remaining notes are on the crystal's structure and ground state.", "r²SCAN puts the magnetic metals Cr, Fe and Co too low in energy beside many of their compounds, so one that has been made can seem unstable, most of all where that element is among its competing phases.", "r²SCAN can give a metal moments that are too large, or that the real one lacks, and can choose the wrong order."], "caution": "Some of these results are doubtful; see the notes after them.", "values": {"sites": {"La": {"Vzz_1e21_V_per_m2": 9.97, "asymmetry": 0.32, "isotope": "139La", "quadrupole_coupling_size_MHz": 49.7, "highest_NQR_line_MHz": 10.5}, "Fe1": {"Vzz_1e21_V_per_m2": 5.7, "asymmetry": 0.5}, "Fe2": {"Vzz_1e21_V_per_m2": -7.1, "asymmetry": 0.62}, "Al": {"Vzz_1e21_V_per_m2": 1.74, "asymmetry": 0.25, "Vzz_axis": "along a", "isotope": "27Al", "quadrupole_coupling_size_MHz": 6.16, "highest_NQR_line_MHz": 1.82}}}, "structure": {"cell": {"a": 5.271, "b": 9.321, "c": 3.998}, "sites": [["La", "2a", 0, 0, 0], ["Fe", "4f", 0.25, 0.25, 0.5], ["Fe", "4i", 0, 0.3202, 0], ["Al", "2c", 0.5, 0, 0.5]], "relaxed_in": "r²SCAN", "starting_structure": "a guess, made by putting other elements into another crystal's structure, and relaxing or resizing it with learned potentials"}, "ground_state": {"method": "r²SCAN", "program": "dft", "energy_above_hull_meV_per_atom": 120, "magnetic_order": "antiferromagnetic"}, "notes_on_the_results": {"notes": ["By Löwdin's projections, Al's p orbital along the axis of Vzz holds 0.83 electrons, and the two across it 0.94 each on average. These counts move charge from anions to cations, so they compare only between sites with like neighbours, and to about 0.03 electron. In our tests an imbalance of under 0.2 electron followed the gradient poorly.", "At La, Fe1 and Fe2, a coarser mesh of k-points may change the gradient by up to a quarter, or by 0.04 × 10²¹ V/m² where it is small."]}, "run_times": {"this_property": ["r²SCAN single point with electric field gradients, 2 runs (12 atoms, spin-polarised): 20 s (448 k-points) and 29 s (960 k-points) on 16 vCPUs (AMD EPYC).", "r²SCAN single point (12 atoms, 480 k-points, spin-polarised): 29 s on 16 vCPUs (AMD EPYC).", "Together these used 21 vCPU-minutes."]}}